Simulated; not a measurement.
{"formula": "Cs2UCl6", "space_group": "P-3m1", "property": "effective masses", "method": {"name": "r²SCAN+U without spin–orbit coupling or phonons, as the bare bands' conductivity masses, averaged over each edge's carriers at 300 K", "program": "The DFT code and BoltzTraP2 26.3.1"}, "notes": ["A carrier's mass is the harmonic mean over directions.", "The distance to the next band is the least at one k-point, among the states within 0.1 eV of the edge.", "A density-of-states mass is that of one band with both spins which would hold as many carriers.", "The moments are held in their order, which a real crystal may have lost at 300 K. Another order, even of nearly the same energy, can halve or double a heavy mass.", "Values are capped at 50 mₑ. A heavier mass is only rough, and the interpolation's noise can make it far too light.", "These masses can depend strongly on the U, and with the same U two codes differed by a quarter in one of our tests. Real carriers in such a crystal may hop as small polarons, which are left out.", "In reality an actinide's 5f bands are much changed by spin–orbit coupling and by correlation, which are left out, so the figures for any edge that is made of them are only a rough guide.", "The remaining notes are on the crystal's structure and ground state.", "The ground state's moments on uranium are the spins alone, without the orbital moments that spin–orbit coupling brings. The real moments on uranium, and their order, may be quite different, or they may vanish.", "In our tests on UO₂, CeO₂ and CeF₃, the gap in r²SCAN+U was about 1 to 3 eV too narrow (against the measured gaps in Chen and Kaltsoyannis, J. Phys. Chem. C 126, 11426, 2022; Lukens et al., Chemical Science, 2023; and Itoh et al., Journal of Luminescence, 2009).", "With spin–orbit coupling a gap in r²SCAN+U is usually too narrow, so it needn't be nearer the real one than the gap without.", "r²SCAN+U can choose the wrong magnetic order, or give one to a crystal that really has none."], "caution": "Some of these results are doubtful; see the notes after them.", "values": {"electron_mass_mₑ": 14, "electron_masses_by_direction_mₑ": {"in the ab plane": 9.6, "along c": "over 50"}, "electron_density_of_states_mass_mₑ": 11, "effective_density_of_conduction_states_at_300_K_per_cm3": 9.6e+20, "conduction_bottom_at": "M", "distance_to_the_next_conduction_band_of_its_spin_eV": 0.0, "distance_to_the_conduction_bottom_of_the_other_spin_eV": 0.92, "hole_mass_mₑ": 14, "hole_masses_by_direction_mₑ": {"in the ab plane": 13, "along c": 20}, "hole_density_of_states_mass_mₑ": 5.3, "effective_density_of_valence_states_at_300_K_per_cm3": 3e+20, "valence_top_at": "A", "distance_to_the_next_valence_band_of_its_spin_eV": 0.07, "distance_to_the_valence_top_of_the_other_spin_eV": 1.56}, "structure": {"cell": {"a": 7.533, "c": 6.126}, "sites": [["Cs", "2d", "1/3", "2/3", 0.2669], ["U", "1a", 0, 0, 0], ["Cl", "6i", 0.1673, 0.8327, 0.7597]], "relaxed_in": "r²SCAN+U (U = 1 eV on uranium)", "starting_structure": "a measured one from the Crystallography Open Database"}, "ground_state": {"method": "r²SCAN+U", "program": "dft", "energy_above_hull_meV_per_atom": 0, "magnetic_order": "ferromagnetic", "kind_of_order_is_decided_in_this_method": false}, "notes_on_the_results": {"notes": ["Electrons, whose edge lies at M: 9.62 mₑ in the ab plane and 130 along c, with a harmonic mean of 13.9. Their density-of-states mass, that of one band with both spins which would hold as many carriers as all their valleys do, is 11.4 mₑ. At the edge's own wavevector, the next band of its spin lies 0.10 eV higher. Among the states within 0.1 eV of the edge, that vertical distance falls to zero. The other spin's edge lies about 0.92 eV higher.", "The gap of these bands, 1.80 eV, is well under HSE06's, 3.19, so their edges may be other states than the real ones, or have other shapes.", "The remaining notes are on the crystal's structure and ground state.", "The magnetic order is undecided, since the lowest states are too close to rank with confidence.", "The gap depends on the order: in r²SCAN+U and on the same k-points, another state, with opposed spins and no net moment, has a gap that is 0.09 eV wider."], "on_the_method": {"known_error": "We have no test on magnets or on bands as narrow as its electrons' and holes', whose masses depend strongly on the functional and the U, and whose real carriers often hop as small polarons."}}, "run_times": {"this_property": ["r²SCAN+U single point with band energies, 5 runs (9 atoms, 6×6×6 k-mesh, spin-polarised): from 15 s (bands at 25 k-points) to 42 s (bands at 320 k-points) on 16 vCPUs (AMD EPYC), summing to 2.2 min.", "BoltzTraP2, band interpolation and Boltzmann transport (9 atoms, 4 bands, 149 irreducible k-points): 4 s on 4 vCPUs (AMD EPYC).", "Together these used 36 vCPU-minutes."]}}